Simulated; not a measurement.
{"formula": "NaBrO3", "space_group": "P2_13", "property": "large polarons", "method": {"name": "r²SCAN, by Fröhlich's model and Feynman's solution of it, from the band masses, the Born charges and the vibrations at Γ", "program": "dft", "known_error": "In our tests on six simple semiconductors and halides, the electrons' coupling lay within 20% of the value that follows from measurements in five (listed by Devreese, arXiv:cond-mat/0004497) and was half of it in CuCl (whose measured phonon we took from memory), and holes, edges of d or f bands and compounds of Pb, Bi or Po weren't tested."}, "notes": ["Spin–orbit coupling is left out. Where an edge is made of the levels of Br, other than s levels, it can change that carrier's mass severalfold, and the other values change with the mass.", "Masses are in electron masses, at the polar phonons' energy from each band edge, and α is the Fröhlich coupling. The model leaves out short-range forces, which can trap a carrier whatever its α.", "Here k is in the reciprocal vectors of the cell that is given.", "The remaining notes are on the crystal's structure and ground state.", "The gap in r²SCAN is typically 20 to 30% too narrow, by our tests."], "caution": "Some of these results are doubtful; see the notes after them.", "values": {"electron_frohlich_coupling": 7.93, "electron_polaron_binding_meV": null, "electron_polaron_mass_m_e": null, "hole_frohlich_coupling": 13.0, "hole_polaron_binding_meV": null, "hole_polaron_mass_m_e": null, "mean_longitudinal_polar_phonon_meV": 38}, "structure": {"cell": {"a": 6.671}, "sites": [["Na", "4a", 0.0774, 0.0774, 0.0774], ["Br", "4a", 0.4039, 0.4039, 0.4039], ["O", "12b", 0.0058, 0.2147, 0.4017]], "relaxed_in": "r²SCAN", "starting_structure": "a measured one from the Crystallography Open Database"}, "ground_state": {"method": "r²SCAN", "program": "dft", "energy_above_hull_meV_per_atom": 127, "magnetic_order": "none"}, "notes_on_the_results": {"notes": ["ε∞ is 2.67 and ε₀ is 5.81, and 1/ε∞ − 1/ε₀, as a mean over directions, is 0.202. The longitudinal polar modes that screen most lie between 18 and 105 meV. One mean stands for them only roughly.", "Electrons, at a point near k = (0.37, 0, 0): the conductivity mass is 4.5, and α uses ⟨√m⟩² = 3.8. Summed over the polar modes, α is 7.93, and with a mean phonon of 38 meV the length √(ħ/2mω) is 5.1 Å. The polaron is bound by 368 meV, and its mass is 170. With the band's anisotropy, the coupling adds to the polaron's mass, to first order, as α = 9.40 would in a round band. By direction and band, the masses run from about 1.6 to 8.1 or more, so one mass stands for them only roughly. The polaron's binding and mass count as no value, since so strongly coupled a carrier may well trap itself and hop, which a large polaron's model doesn't describe.", "Holes, at a point near k = (0.45, 0, 0): the conductivity mass is 7.6, and α uses ⟨√m⟩² = 10, over 2 bands. Summed over the polar modes, α is 13.05, and with a mean phonon of 38 meV the length √(ħ/2mω) is 3.1 Å. The polaron is bound by 802 meV, and its mass is 3400. The bands' mixing, which is left out, would make the polaron heavier. By direction and band, the masses run from about 2.2 to 54 or more, so one mass stands for them only roughly. The polaron's binding and mass count as no value, since so strongly coupled a carrier may well trap itself and hop, which a large polaron's model doesn't describe.", "Each band within 0.12 eV of an edge is calculated out to 0.4 Å⁻¹ from it, and interpolated smoothly between the calculated directions. The conductivity mass is from the carriers' mean squared speed in those bands, by Boltzmann's weights. Their kT is set to two fifths of the phonons' energy, so that a parabolic band's current would be carried at that energy.", "For the coupling and the range of masses, a band is taken as a parabola in each direction, which understates α and the polaron's mass where it flattens further out. Where it doesn't reach the phonons' energy, the parabola is fitted where it comes nearest to that, and is rough. In the coupling, a split-off band counts by its Boltzmann factor at 300 K, or is left out if it's over 0.04 eV away and flat in some direction. A polaron's mass is the conductivity mass times the factor that Feynman's whole solution gives for the ellipsoid that best fits its band."]}, "run_times": {"this_property": ["r²SCAN DFPT Γ-point phonons, permittivity and Born charges with their ground state (20 atoms, 32 k-points, further k-points of its own for the field's response): 18 s on 16 vCPUs (AMD EPYC).", "r²SCAN single point with band energies, 2 runs (20 atoms, 32 k-points): 12 s (bands at 99 k-points) and 14 s (bands at 98 k-points) on 16 vCPUs (AMD EPYC).", "r²SCAN single point with band energies (20 atoms, 32 k-points, bands at 1 k-point): 10 s on 4 vCPUs (Intel Xeon).", "Together these used 12 vCPU-minutes."]}}